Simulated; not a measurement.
{"formula": "C3H4N4Na2O7", "space_group": "C2/c", "property": "spin–orbit splittings at the band edges", "method": {"name": "r²SCAN with spin–orbit coupling", "program": "dft", "known_error": "In our tests on 11 semiconductors with no atom heavier than tellurium, r²SCAN's split-off energies were typically 5% under the measured ones (in Carrier and Wei, arXiv:cond-mat/0403409), while its gaps are usually too narrow, and its spin splittings have had only one test against measurement (Sakano et al., arXiv:1205.3005)."}, "notes": ["The bands, and so the gap, were made self-consistent with spin–orbit coupling, with no atom moved.", "The crystal has an inversion, which with time reversal keeps every level twofold, so no band's spins are split.", "Coordinates of k are in the reciprocal axes of the conventional cell.", "The remaining notes are on the crystal's structure and ground state.", "The gap in r²SCAN+rVV10 is typically 20 to 30% too narrow, by our tests."], "caution": "The crystal's structure or ground state is in some doubt; see the notes after the results.", "structure": {"cell": {"a": 17.16, "b": 6.474, "c": 16.945, "beta": 119.62}, "sites": [["Na", "4e", 0, 0.0588, 0.25], ["Na", "4e", 0, 0.578, 0.25], ["Na", "8f", 0.2035, 0.3385, 0.364], ["C", "8f", 0.0021, 0.2449, 0.057], ["C", "8f", 0.0734, 0.3039, 0.1452], ["C", "8f", 0.1405, 0.3561, 0.121], ["O", "8f", 0.0582, 0.1795, 0.689], ["O", "8f", 0.0763, 0.3128, 0.2205], ["O", "8f", 0.1046, 0.168, 0.4061], ["O", "8f", 0.1398, 0.162, 0.5488], ["O", "8f", 0.1427, 0.3651, 0.8889], ["O", "8f", 0.226, 0.023, 0.8565], ["O", "8f", 0.2444, 0.0648, 0.7391], ["N", "8f", 0.0271, 0.264, 0.9926], ["N", "8f", 0.0842, 0.1887, 0.4673], ["N", "8f", 0.1095, 0.3307, 0.0305], ["N", "8f", 0.2257, 0.4251, 0.1769], ["H", "8f", 0.0296, 0.2078, 0.6229], ["H", "8f", 0.1183, 0.1349, 0.7054], ["H", "8f", 0.1409, 0.3547, 0.9462], ["H", "8f", 0.171, 0.2381, 0.8852]], "relaxed_in": "r²SCAN+rVV10", "starting_structure": "a measured one from the Crystallography Open Database"}, "values": {"r²SCAN_gap_without_the_coupling_eV": 2.1, "r²SCAN_gap_with_the_coupling_eV": 2.1, "valence_top_at": "Γ", "conduction_bottom_at": "near k = (0.06, 0.58, −0.02)", "valence_spin_splitting_meV": 0, "valence_spin_splitting_coefficient_α_eV_Å": 0, "conduction_spin_splitting_meV": 0, "conduction_spin_splitting_coefficient_α_eV_Å": 0}, "ground_state": {"method": "r²SCAN+rVV10", "program": "dft", "energy_above_hull_meV_per_atom": 461, "magnetic_order": "none"}, "notes_on_the_results": {"notes": ["Without the coupling, neither edge is a threefold level that lies clear of the other bands, so no split-off energy is given.", "The remaining notes are on the crystal's structure and ground state.", "Its volume ends 5% smaller than in the measured structure from which it began."]}, "run_times": {"this_property": ["r²SCAN single point, 2 runs (80 atoms): 13 s (24 k-points) and 19 s (72 k-points) on 16 vCPUs (AMD EPYC).", "r²SCAN single point with band energies, 2 runs (80 atoms, 24 k-points): 24 s (bands at 30 k-points) and 41 s (bands at 38 k-points) on 16 vCPUs (AMD EPYC).", "r²SCAN+SOC single point with band energies (80 atoms, 24 k-points, with a search for the band edges over many further k-points): 52 s on 16 vCPUs (AMD EPYC).", "Together these used 40 vCPU-minutes."]}}